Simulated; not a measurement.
{"material": "LaSn₃ on ZnO(000-1)", "family": "contacts to zinc oxide and gallium oxide", "design": {"semiconductor": "ZnO", "face": "(000-1)", "contact": "LaSn3"}, "name": "LaSn₃ on ZnO(000-1)", "semiconductor": "ZnO", "semiconductor_face": "(000-1)", "contact": "LaSn3", "contact_structure": "relaxed from COD 5910073", "contact_space_group": "Pm-3m", "spin": "none, so any magnetic order is left out", "terminating_element": null, "segregated_element": null, "method": "Periodic cells of alternating semiconductor and contact, each with two interfaces and its own orientation of the contact, which takes the strain. The learned potential PET-MAD chose each cell's endings and arrangement. Our DFT code then relaxed all but the semiconductor's middle in r²SCAN (PAW, 480 eV). A barrier joins r²SCAN's Fermi level to the bulk's HSE06 band edges through the electrostatic potential in that middle, with spin–orbit coupling in the valence edge. It is the named face's, and the interface energy is the mean of that face's and the opposite one's. The interface energy is against the bulk semiconductor and the strained contact, whose strain energy is the learned potential's, at the chemical potentials given, which are in the middle of any range that is left free, and against the pure element for any added atoms. That with no reservoir has each cell at the potentials that favour it least, of those that the two crystals allow. A relaxation has settled once its forces are under 0.12 eV/Å and the next step promises under 0.03 eV, or once they are under 0.35 eV/Å and two steps have gained under 0.03 eV.", "check_against_measurements": {"summary": "This method failed its comparison with measurements on such contacts. Against published electron barriers of 28 contacts on ZnO and β-Ga₂O₃, it was 0.57 eV off (root mean square), and 0.28 eV too low on average. The difference between two contacts was 0.75 eV off, which is worse than the 0.25 eV of predicting none, as it makes barriers vary with the metal far more than measured ones do. Compounds and interface energies are unchecked. That comparison came before the search was made to favour stoichiometric faces, and a rerun of most of its cases was still worse than predicting none. The calculated gaps of ZnO and β-Ga₂O₃ are only 2.50 and 4.19 eV, against a measured 3.35 (as quoted in Allen's thesis, University of Canterbury, 2008) and 4.88 (as quoted by Mock et al., Physical Review B 96, 245205, 2017), so hole barriers are probably too low. So these values are this method's, and aren't known to be a real contact's.", "properties": {}}, "notes": ["on this polar face the barrier is rough, as the potential's slope in the semiconductor's middle is followed in a straight line to the face", "every interface is clean and at 0 K; the search lets the outer 3 to 4 Å of each crystal mix, which for a reactive metal can take up most or all of the contact, as that may be only 11 Å thick", "the search is short and can miss the lowest arrangement, and the barriers have no image lowering or band bending", "the k-mesh is shifted to leave out the zone's centre, so states at a band's very edge aren't sampled; a negative barrier means that the Fermi level lies in the band, and its size is rough", "VASP supplied the band edges' small steps from the k-mesh to the true extrema, and the spin–orbit shift", "in choosing the cells, any more or less O than a stoichiometric face has was priced at whichever end of the semiconductor's range of chemical potentials favours it least", "the search could add or remove outer atoms, so the element that meets the contact needn't be the one that usually ends this face"], "caution": "Some of these results are doubtful; see the notes after them.", "electron_barrier_eV": -0.01, "hole_barrier_eV": 2.51, "hse06_band_gap_eV": 2.5, "interface_energy_J_per_m2": -1.82, "interface_energy_with_no_reservoir_J_per_m2": 0.13, "values_are": "means over the cells", "cells_without_a_result": 0, "barrier_standard_error_eV": 0.27, "barrier_standard_error_is": "from the 0.27 eV by which such a contact's cells usually scatter", "chemical_potentials_against_the_elements_eV": {"Zn": -1.64, "O": -1.64, "La": -1.31, "Sn": -0.44}, "cells": [{"contact_face": "(111)", "contact_strains_percent": [-4.5, -4.5], "area_angstrom2": 36.3, "formula": "La7O36Sn12Zn33", "electron_barrier_eV": -0.01, "hole_barrier_eV": 2.51, "interface_energy_J_per_m2": -1.82, "rough_electron_barrier_at_the_opposite_face_eV": -0.08, "k_mesh": [6, 6, 1], "largest_force_eV_per_angstrom": 0.072, "relaxation_settled": true, "thickest_mixed_layer_angstrom": 1.7, "contact_atoms": 19, "contact_atoms_over_3.6_angstrom_from_the_semiconductors": 12, "structure_from_the_learned_potential": {"lattice_angstrom": [[6.478, 0.0, 0.0], [3.239, 5.61, 0.0], [0.291, -1.067, 37.75]], "species": ["Sn", "Sn", "La", "Sn", "O", "Sn", "La", "La", "O", "O", "O", "Zn", "Zn", "Zn", "Zn", "O", "O", "O", "Zn", "O", "Zn", "Zn", "Zn", "Zn", "Zn", "O", "O", "O", "O", "Zn", "Zn", "Zn", "Zn", "O", "O", "O", "O", "Zn", "Zn", "Zn", "Zn", "O", "O", "O", "O", "Zn", "Zn", "Zn", "Zn", "O", "O", "O", "O", "Zn", "Zn", "Zn", "Zn", "O", "O", "O", "O", "Zn", "Zn", "Zn", "Zn", "O", "O", "O", "O", "Zn", "Zn", "Zn", "O", "O", "O", "O", "La", "La", "Sn", "Sn", "Sn", "Sn", "Sn", "La", "Sn", "La", "Sn", "Sn"], "cartesian_positions_angstrom": [[4.685, 5.506, -15.545], [8.157, 5.495, -15.54], [6.418, 2.817, -14.989], [3.201, 2.202, -14.445], [6.432, 3.672, -12.958], [1.513, 0.776, -12.468], [8.17, 4.745, -11.97], [4.945, 2.864, -11.332], [3.035, 3.675, -10.25], [4.68, 0.814, -10.237], [6.613, 3.829, -10.042], [1.57, 2.336, -10.113], [2.781, 0.211, -10.132], [3.246, 3.792, -8.238], [4.893, 0.927, -8.232], [3.279, 0.02, -7.478], [1.651, 2.834, -7.498], [4.834, 2.802, -7.593], [6.479, 3.752, -8.004], [-0.012, 0.003, -7.512], [1.609, 0.926, -8.048], [-0.012, -0.003, -5.513], [1.629, 2.816, -5.493], [3.252, 0.007, -5.48], [4.843, 2.801, -5.566], [4.865, 0.951, -4.917], [6.464, 3.734, -4.935], [1.615, 0.937, -4.927], [3.249, 3.744, -4.92], [4.858, 0.935, -2.929], [6.478, 3.74, -2.929], [1.619, 0.935, -2.929], [3.239, 3.74, -2.929], [0.0, 0.0, -2.296], [1.619, 2.805, -2.296], [3.239, 0.0, -2.296], [4.858, 2.805, -2.296], [0.0, 0.0, -0.316], [1.619, 2.805, -0.316], [3.239, 0.0, -0.316], [4.858, 2.805, -0.316], [4.858, 0.935, 0.316], [6.478, 3.74, 0.316], [1.619, 0.935, 0.316], [3.239, 3.74, 0.316], [4.858, 0.935, 2.296], [6.478, 3.74, 2.296], [1.619, 0.935, 2.296], [3.239, 3.74, 2.296], [0.0, 0.0, 2.929], [1.619, 2.805, 2.929], [3.239, 0.0, 2.929], [4.858, 2.805, 2.929], [-0.001, -0.004, 4.897], [1.618, 2.801, 4.885], [3.235, -0.006, 4.894], [4.857, 2.801, 4.897], [4.854, 0.93, 5.541], [6.482, 3.734, 5.551], [1.619, 0.938, 5.551], [3.233, 3.734, 5.547], [4.844, 0.919, 7.5], [6.504, 3.719, 7.505], [1.621, 0.957, 7.506], [3.213, 3.718, 7.502], [3.246, 5.601, 8.12], [4.859, 2.806, 8.118], [6.457, 5.592, 8.159], [1.621, 2.799, 8.287], [6.439, 0.022, 10.057], [4.87, 2.74, 10.055], [3.258, -0.006, 10.109], [4.849, 0.918, 10.614], [3.54, 3.9, 10.942], [1.595, 0.614, 11.026], [6.201, 3.856, 11.023], [1.651, 2.807, 10.739], [4.847, 4.657, 12.775], [3.222, 1.842, 14.03], [8.091, 4.796, 13.965], [1.688, 1.066, 16.334], [5.148, 1.139, 16.264], [6.595, 3.838, 16.23], [3.376, 3.849, 16.961], [0.171, 0.083, 19.736], [3.418, 0.105, 19.145], [1.694, 2.843, 19.642], [5.136, 2.825, 19.633]]}, "structure_relaxed_in_r2scan": {"lattice_angstrom": [[6.478, 0.0, 0.0], [3.239, 5.61, 0.0], [0.688, -1.076, 37.841]], "species": ["Sn", "Sn", "La", "Sn", "O", "Sn", "La", "La", "O", "O", "O", "Zn", "Zn", "Zn", "Zn", "O", "O", "O", "Zn", "O", "Zn", "Zn", "Zn", "Zn", "Zn", "O", "O", "O", "O", "Zn", "Zn", "Zn", "Zn", "O", "O", "O", "O", "Zn", "Zn", "Zn", "Zn", "O", "O", "O", "O", "Zn", "Zn", "Zn", "Zn", "O", "O", "O", "O", "Zn", "Zn", "Zn", "Zn", "O", "O", "O", "O", "Zn", "Zn", "Zn", "Zn", "O", "O", "O", "O", "Zn", "Zn", "Zn", "O", "O", "O", "O", "La", "La", "Sn", "Sn", "Sn", "Sn", "Sn", "La", "Sn", "La", "Sn", "Sn"], "cartesian_positions_angstrom": [[4.262, 5.285, -15.132], [7.901, 5.655, -15.7], [6.408, 2.9, -15.116], [3.068, 2.208, -14.664], [6.488, 3.632, -13.058], [1.522, 0.825, -12.433], [8.178, 4.73, -11.976], [4.971, 2.863, -11.391], [3.043, 3.656, -10.274], [4.699, 0.806, -10.254], [6.623, 3.792, -10.071], [1.564, 2.286, -10.183], [2.788, 0.191, -10.179], [3.252, 3.784, -8.272], [4.912, 0.917, -8.26], [3.308, 0.01, -7.465], [1.674, 2.84, -7.468], [4.854, 2.798, -7.601], [6.511, 3.746, -8.034], [0.023, 0.002, -7.526], [1.648, 0.936, -8.127], [0.008, -0.0, -5.547], [1.645, 2.816, -5.502], [3.266, 0.008, -5.499], [4.856, 2.801, -5.592], [4.884, 0.953, -4.903], [6.473, 3.731, -4.912], [1.629, 0.935, -4.904], [3.27, 3.747, -4.902], [4.858, 0.935, -2.929], [6.478, 3.74, -2.929], [1.619, 0.935, -2.929], [3.239, 3.74, -2.929], [0.0, 0.0, -2.296], [1.619, 2.805, -2.296], [3.239, 0.0, -2.296], [4.858, 2.805, -2.296], [0.0, 0.0, -0.316], [1.619, 2.805, -0.316], [3.239, 0.0, -0.316], [4.858, 2.805, -0.316], [4.858, 0.935, 0.316], [6.478, 3.74, 0.316], [1.619, 0.935, 0.316], [3.239, 3.74, 0.316], [4.858, 0.935, 2.296], [6.478, 3.74, 2.296], [1.619, 0.935, 2.296], [3.239, 3.74, 2.296], [0.0, 0.0, 2.929], [1.619, 2.805, 2.929], [3.239, 0.0, 2.929], [4.858, 2.805, 2.929], [0.006, -0.009, 4.911], [1.622, 2.798, 4.889], [3.231, -0.011, 4.907], [4.859, 2.804, 4.912], [4.855, 0.925, 5.508], [6.489, 3.728, 5.539], [1.62, 0.94, 5.543], [3.23, 3.728, 5.538], [4.842, 0.908, 7.478], [6.53, 3.694, 7.515], [1.615, 0.981, 7.521], [3.185, 3.697, 7.516], [3.243, 5.592, 8.066], [4.858, 2.796, 8.048], [6.454, 5.582, 8.093], [1.62, 2.792, 8.332], [6.427, 0.006, 10.013], [4.862, 2.729, 9.989], [3.251, -0.016, 10.045], [4.838, 0.909, 10.548], [3.534, 3.878, 10.856], [1.591, 0.588, 10.934], [6.183, 3.849, 10.926], [1.64, 2.794, 11.004], [4.854, 4.644, 12.744], [3.153, 1.82, 14.098], [8.141, 4.969, 13.886], [1.673, 1.172, 16.479], [5.075, 1.119, 16.366], [6.628, 3.905, 16.111], [3.418, 3.895, 16.926], [0.125, 0.193, 19.619], [3.405, 0.121, 19.413], [1.718, 2.886, 19.569], [5.131, 2.882, 19.684]]}}], "notes_on_the_results": {"notes": ["in cell 1 the two interfaces together hold much more O than the semiconductor's formula gives, as the search could add and remove atoms; a real contact with less O to draw on could have another barrier", "at electron barriers under 0.37 eV the Fermi level is inside r²SCAN's own conduction band, whose electrons may hold the barrier up", "in its cell the two crystals have mixed, so the interface isn't abrupt: the barrier there is that of the mixed layer found, and not of the contact's own crystal and face, and the interface energy includes the heat of that reaction, as far as this thin cell and short search let it go", "the search could add or remove atoms at the chemical potentials given, as if from a reservoir, and the interface energy includes what that gained; had the two crystals been their only source, with pure elements left over, the same cells would give 0.13 J/m², or less if those elements reacted in turn"]}, "run_times": ["structure search with the learned potential PET-MAD (88 atoms): 372 s on 16 vCPUs (Intel Xeon).", "r²SCAN relaxation in our DFT code (88 atoms): 74 s on 16 vCPUs (AMD EPYC).", "r²SCAN single point in our DFT code (88 atoms): 225 s on 16 vCPUs (AMD EPYC)."]}